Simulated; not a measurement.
{"formula": "Mn3FeP2", "space_group": "Pmc2_1", "property": "plasma frequency and Fermi velocity", "method": {"name": "r²SCAN", "program": "The DFT code and BoltzTraP2 26.3.1", "known_error": "In our tests on 28 metals, its plasma frequencies missed the measured ones by 13% in the median and were mostly too high, most of all in the magnets Fe and FeSn, at 1.7 and 2.6 times the measured."}, "notes": ["BoltzTraP2 interpolated the bands from 884 irreducible k-points. The sums over the Fermi surface are at 300 K, without spin–orbit coupling. The plasma frequency is Drude's, unscreened. All electrons are taken to have one mean free path λ, which isn't calculated. Correlations that make electrons heavier are left out.", "These are the figures of the magnetic order that is given, and can change much with that order.", "The remaining notes are on the crystal's structure and ground state.", "r²SCAN puts the magnetic metals Cr, Fe and Co too low in energy beside many of their compounds, so one that has been made can seem unstable, most of all where that element is among its competing phases.", "r²SCAN can give a metal moments that are too large, or that the real one lacks, and can choose the wrong order.", "r²SCAN's large moments on Mn made several metals' volumes over 5% too large in our tests."], "structure": {"cell": {"a": 3.406, "b": 7.067, "c": 6.045}, "sites": [["Mn", "2a", 0, 0.0893, 0], ["Mn", "2a", 0, 0.3067, 0.4073], ["Mn", "2b", 0.5, 0.4189, 0.076], ["Fe", "2b", 0.5, 0.1868, 0.6858], ["P", "2a", 0, 0.3889, 0.7837], ["P", "2b", 0.5, 0.1177, 0.2953]], "relaxed_in": "r²SCAN", "starting_structure": "a guess, made by putting other elements into another crystal's structure, and relaxing or resizing it with learned potentials"}, "values": {"plasma_frequency_eV": 1.83, "rms_fermi_velocity_1e5_m_per_s": 1.99, "resistivity_times_mean_free_path_1e-16_ohm_m2": 31.7, "lowest_plasma_frequency_eV": 1.55, "highest_plasma_frequency_eV": 2.17, "resistivity_times_mean_free_path_along_best_axis_1e-16_ohm_m2": 25.2, "resistivity_times_mean_free_path_along_worst_axis_1e-16_ohm_m2": 41.2}, "ground_state": {"method": "r²SCAN", "program": "dft", "energy_above_hull_meV_per_atom": 24, "magnetic_order": "antiferromagnetic"}, "notes_on_the_results": {"notes": ["The plasma frequency is 2.17 eV along b, 1.71 along c and 1.55 along a, with a root mean square of 1.83. On their own k-mesh, these sums have 0.39 states per eV and atom at the Fermi level.", "The resistivity times λ is 25.2 × 10⁻¹⁶ Ω m² along b, 32.6 along c and 41.2 along a, with a harmonic mean of 31.7."]}, "run_times": {"this_property": ["r²SCAN single point with band energies, 9 runs (24 atoms, 330 k-points, spin-polarised): from 79 s (bands at 64 k-points) to 3.5 min (bands at 320 k-points) on 16 vCPUs (AMD EPYC), summing to 23 min.", "BoltzTraP2, band interpolation and Boltzmann transport, 4 runs (24 atoms, 20 bands): from 3 s (64 irreducible k-points) to 9 s (884 irreducible k-points) on 4 vCPUs (AMD EPYC), summing to 21 s.", "Together these used 6.2 vCPU-hours."]}}